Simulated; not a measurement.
{"formula": "Fr2Li2CoO4", "space_group": "P-1", "property": "orbital make-up of the electronic states", "method": {"name": "r²SCAN+U (U = 2.3 eV on Co), with Löwdin's projections of the states", "program": "our DFT code", "known_error": "In our tests on eleven compounds of Cr to Ni, VASP's U, which acts on other orbitals than our DFT code's, gave the d states 1 to 9 points more of the valence edge, in one made the lowest empty state another band's, and moved the d states' centre up by up to 0.4 eV and the anion's p down by up to 0.6 in the five where those were compared, while another choice of orbitals often changes a share by 10 to 60% of itself."}, "notes": ["Our DFT code projects the states on free atoms' orbitals, made orthogonal by Löwdin's method, and our own script averages over energy, so counts and shares are approximate.", "A shell's centre is the mean energy of the middle 80% of its filled states, over all its element's atoms, and its marks are the means around their 10% and 90% points. Its count includes its share of the bonds, so a formally empty shell has one too.", "What a shell has below the lowest energy that is counted, as in the 2s bands of N, O and F, is left out, so its count can be short.", "Energies are from the valence-band top, and states are counted down to −12 eV. A shell may have gaps between its marks, so its centre is a mean and needn't be a level. Weight in a distant band can pull a mark far out, and the centre too.", "The U lowers the filled states of the shell that it acts on and raises the empty ones, so these figures depend on its size.", "The shares of the highest filled and the lowest empty state are means over any states that are degenerate with them. Those within 0.3 eV can differ, since a flatter band nearby can outweigh that state.", "The rest of the states lies in shells that aren't named, such as most elements' outer s, or in no orbital, as between the atoms. Most metals' empty p shells aren't projected on, so their neighbours' counts and shares take in part of that weight.", "The values leave out spin–orbit coupling.", "The remaining notes are on the crystal's structure and ground state.", "Nearly all the compounds of Fr from which the hull is built are copies of like elements' compounds, so a missing competing phase is likelier than usual.", "In our tests on oxides, the gap in r²SCAN with a U missed measured ones by 0.5 eV on average, and was about as often too wide as too narrow.", "r²SCAN+U can choose the wrong magnetic order, or give one to a crystal that really has none."], "values": {"filled_shells": {"Co 3d": {"electrons_per_atom": 6.7, "centre_eV": -4.79, "lower_mark_eV": -6.5, "upper_mark_eV": -1.2}, "O 2p": {"electrons_per_atom": 5.2, "centre_eV": -1.69, "lower_mark_eV": -3.9, "upper_mark_eV": -0.3}}, "shares_within_0.3_eV_of_the_valence_band_top_percent": {"O 2p": 82, "Co 3d": 13, "the rest": 5}, "shares_within_0.3_eV_of_the_conduction_band_bottom_percent": {"Co 3d": 67, "O 2p": 29, "the rest": 4}, "shares_of_the_highest_filled_state_percent": {"O 2p": 80, "Co 3d": 16, "the rest": 4}, "shares_of_the_lowest_empty_state_percent": {"Co 3d": 67, "O 2p": 28, "the rest": 5}}, "structure": {"cell": {"a": 5.758, "b": 5.909, "c": 9.603, "alpha": 84.1, "beta": 75.55, "gamma": 87.29}, "sites": [["Fr", "2i", 0.0089, 0.15, 0.2933], ["Fr", "2i", 0.279, 0.7278, 0.0203], ["Li", "2i", 0.1989, 0.5869, 0.4228], ["Li", "2i", 0.423, 0.1865, 0.4467], ["Co", "2i", 0.3661, 0.3182, 0.7014], ["O", "2i", 0.1414, 0.3568, 0.5945], ["O", "2i", 0.2457, 0.2007, 0.8803], ["O", "2i", 0.3989, 0.861, 0.4058], ["O", "2i", 0.4749, 0.4285, 0.2937]], "relaxed_in": "r²SCAN+U (U = 2.3 eV on Co)", "starting_structure": "a guess, made by putting other elements into another crystal's structure, with its cell estimated from like compounds, by learned potentials and a fit to DFT's volumes"}, "ground_state": {"method": "r²SCAN+U", "program": "our DFT code", "energy_above_hull_meV_per_atom": 10, "magnetic_order": "antiferromagnetic", "kind_of_order_is_decided_in_this_method": false}, "run_times": {"this_property": ["Our DFT code, r²SCAN+U single point with density of states (18 atoms, 75 k-points, 600-point k-mesh for the density of states, spin-polarised): 7.8 min on 16 vCPUs (Intel Xeon)."]}}